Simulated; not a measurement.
{"formula": "MoO3", "space_group": "Pna2_1", "property": "Pockels effect", "method": {"name": "r²SCAN perturbation theory for χ⁽²⁾, the Raman tensors, the Born charges and the vibrations at Γ, in a clamped cell at 0 K and at low optical frequency", "program": "The DFT code, with our own scripts for combining those by Veithen, Gonze and Ghosez's formula", "known_error": "In our tests on ten bulk crystals with gaps over 1.5 eV in r²SCAN, a main entry was typically 16% from the measured one and 0.6 to 1.3 times it, but three or four times off against films of AlN and GaN, and other entries were rougher."}, "notes": ["r is in Voigt's notation, with x, y and z along a, b and c. Symmetry gives the entries that aren't listed, and all change sign in the inverted crystal.", "Each largest value is over all polarisations of the light and directions of the field. The field's sense, which isn't given, is the one that makes r positive, and its parts' signs follow that.", "A field E changes the refractive index n by −n³rE/2.", "The remaining notes are on the crystal's structure and ground state.", "The gap in r²SCAN is typically 20 to 30% too narrow, by our tests."], "values": {"largest_r_pm_per_V": 32.2, "largest_n3r_pm_per_V": 549, "largest_n3r_over_the_permittivity_along_the_field_pm_per_V": 8.2, "of_the_largest_r": {"light_polarised": "along c", "field": "along c", "electrons_part_pm_per_V": 1.04, "ions_part_pm_per_V": 31.2, "clamped_permittivity_along_the_field": 125.0, "vibrations_that_give_most": [{"frequency_cm-1": 141, "part_pm_per_V": 19.6, "kinetic_energy": "66% on O and 34% on Mo"}, {"frequency_cm-1": 130, "part_pm_per_V": 5.53, "kinetic_energy": "63% on Mo and 37% on O"}]}, "of_the_largest_n3r_over_the_permittivity": {"light_polarised": "along c", "field": "at θ = 73° from z and φ = 0° from x", "refractive_index": 2.573, "r_pm_per_V": 9.34, "electrons_part_pm_per_V": 0.3, "ions_part_pm_per_V": 9.03, "clamped_permittivity_along_the_field": 19.4, "vibrations_that_give_most": [{"frequency_cm-1": 141, "part_pm_per_V": 5.67, "kinetic_energy": "66% on O and 34% on Mo"}, {"frequency_cm-1": 130, "part_pm_per_V": 1.6, "kinetic_energy": "63% on Mo and 37% on O"}]}, "r_pm_per_V": {"r33": 32.2, "r13": 2.36, "r23": -2.29, "r42": -0.25, "r51": -0.17}, "electrons_parts_pm_per_V": {"r33": 1.04, "r13": -0.13, "r23": -0.34, "r42": -0.26, "r51": -0.09}, "ions_parts_pm_per_V": {"r33": 31.2, "r13": 2.49, "r23": -1.95, "r42": 0.0, "r51": -0.09}, "refractive_indices_for_light_polarised": {"along a": 2.087, "along b": 2.219, "along c": 2.573}}, "measured": ["Measured on MoO3 (Pnma): refractive index 2.3."], "structure": {"cell": {"a": 5.587, "b": 5.423, "c": 7.164}, "sites": [["Mo", "4a", 0.0834, 0.006, 0], ["O", "4a", 0.0083, 0.9309, 0.2479], ["O", "4a", 0.1987, 0.2867, 0.4594], ["O", "4a", 0.2512, 0.7711, 0.5362]], "relaxed_in": "r²SCAN", "starting_structure": "a calculated one from the Alexandria database"}, "ground_state": {"method": "r²SCAN", "program": "dft", "energy_above_hull_meV_per_atom": 0, "magnetic_order": "none"}, "notes_on_the_results": {"notes": ["The electrons' response keeps r²SCAN's own gap, which is about 2.3 eV on its k-mesh, though a mesh can miss the band edges. The cell is clamped, as above its acoustic resonances, so the part that a piezoelectric strain adds is left out.", "The product n³r is largest for about the same light and field as r."]}, "run_times": {"this_property": ["r²SCAN DFPT Raman tensors and χ⁽²⁾ with their ground state (16 atoms, 80 k-points, 100-point k-mesh for the density and further k-points of its own for the field's response): 2.8 min on 16 vCPUs (AMD EPYC).", "r²SCAN DFPT Γ-point phonons, permittivity and Born charges with their ground state (16 atoms, 72 k-points, further k-points of its own for the field's response): 51 s on 16 vCPUs (AMD EPYC).", "r²SCAN DFPT Γ-point phonons with their ground state (16 atoms, 280 k-points): 91 s on 16 vCPUs (AMD EPYC).", "Together these used 83 vCPU-minutes."]}}